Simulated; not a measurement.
{"formula": "RhPdBi6", "space_group": "C2/m", "property": "Bader charges", "method": {"name": "r²SCAN+rVV10, with Bader's analysis of the density", "program": "our DFT code", "known_error": "In our tests on over 100 crystals, our DFT code's and VASP's mean charges of an element differed by 0.01 e in the median, and by about 0.3 e at most, in perchlorates, where our DFT code's match a calculation with all the electrons."}, "notes": ["A Bader charge is not an oxidation state: in a salt it's usually smaller, and in an alloy it also counts how the atoms share the space.", "Our own script averages the atoms' charges, and gives any maximum of the density on a bond between two like atoms of a non-metal or metalloid to those atoms.", "Electrons between the atoms, as in an electride, count as an atom's unless the density has a maximum there.", "The values leave out spin–orbit coupling."], "structure": {"cell": {"a": 13.738, "b": 9.736, "c": 9.746, "beta": 134.82}, "sites": [["Rh", "4e", 0.25, 0.25, 0], ["Pd", "4f", 0.25, 0.25, 0.5], ["Bi", "4i", 0.1561, 0, 0.3149], ["Bi", "4i", 0.1681, 0, 0.0124], ["Bi", "8j", 0.0025, 0.3423, 0.8403], ["Bi", "8j", 0.1574, 0.1625, 0.6608]], "relaxed_in": "r²SCAN+rVV10", "starting_structure": "a calculated one from the Alexandria database"}, "values": {"mean_charges_e": {"Rh": -0.58, "Pd": -0.52, "Bi": 0.18}, "mean_basin_volumes_Å3": {"Rh": 20.8, "Pd": 21.1, "Bi": 31.2}}, "ground_state": {"method": "r²SCAN+rVV10", "program": "our DFT code", "energy_above_hull_meV_per_atom": 29, "magnetic_order": "none"}, "run_times": {"this_property": ["Our DFT code, r²SCAN+rVV10 single point with Bader charges (16 atoms, 192 k-points): 45 s on 16 vCPUs (Intel Xeon)."]}}